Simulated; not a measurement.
{"formula": "Sn2Ta2O7", "space_group": "Fd-3m", "property": "relaxed structure and ground state", "method": {"name": "r²SCAN+rVV10", "program": "dft", "spin_orbit_shift_from": {"band gap": "r²SCAN+rVV10+SOC", "formation energy": "r²SCAN+rVV10+SOC"}, "in_general": "The crystal is relaxed with density functional theory in a plane-wave PAW code, using r²SCAN+rVV10, with spin. That is r²SCAN, a meta-GGA functional, with the nonlocal rVV10 term for dispersion forces. DFT starts from a learned potential's guess (PET-MAD or PET-OMat) where that lies near the starting structure, and from the starting structure too where the guess goes far. A few collinear magnetic orders are tried wherever a moment survives, and the relaxation keeps the starting symmetry unless such an order lowers it. All this is at 0 K, for perfectly ordered crystals, without zero-point energy, spin–orbit coupling or a Hubbard U."}, "structure": {"origin_choice": 2, "cell": {"a": 10.6}, "sites": [["Sn", "16c", 0, 0, 0], ["Ta", "16d", 0.5, 0.5, 0.5], ["O", "8a", 0.125, 0.125, 0.125], ["O", "48f", 0.4371, 0.125, 0.125]], "relaxed_in": "r²SCAN+rVV10", "starting_structure": "a calculated one from the Materials Project", "before_relaxation": {"space_group": "Fd-3m", "origin_choice": 2, "cell": {"a": 10.729}, "sites": [["Sn", "16c", 0, 0, 0], ["Ta", "16d", 0.5, 0.5, 0.5], ["O", "8a", 0.125, 0.125, 0.125], ["O", "48f", 0.438, 0.125, 0.125]]}}, "values": {"volume_Å3_per_atom": 13.53, "density_g_per_cm3": 7.93, "formation_energy_eV_per_atom": -2.415, "cohesive_energy_eV_per_atom": 6.37, "band_gap_eV": 1.62, "least_direct_gap_eV": 1.77, "formation_energy_with_spin_orbit_eV_per_atom": -2.406, "band_gap_with_spin_orbit_eV": 1.57, "magnetic_order": "none"}, "notes_on_the_results": {"notes": ["Relaxed Sn₂Ta₂O₇: space group Fd-3m, 22 atoms in the primitive cell, 13.53 Å³ per atom, 7.93 g/cm³", "Neighbours: Sn has 8 O (2 at 2.29 and 6 at 2.73 Å, the nearest two 180° apart). Ta has 6 O at 1.99 Å [TaO₆ octahedron]. O1 has 4 Sn at 2.29 Å. O2 has 2 Ta at 1.99 Å (141° apart) and 2 Sn at 2.73 Å. The shortest Sn–Sn distance is 3.75 Å, Sn–Ta 3.75 Å and Ta–Ta 3.75 Å.", "Formation energy: −2.415 eV per atom, from grey Sn (space group Fd-3m), bcc Ta (space group Im-3m) and O₂ molecules.", "Magnetism: no moments survive from a start with parallel spins.", "Band gap (r²SCAN+rVV10): 1.62 eV, indirect, from L to Γ. The least direct gap is 1.77 eV, at L.", "Band gap in r²SCAN+rVV10, with spin–orbit coupling: 1.57 eV, against 1.62 eV without it. With it the least direct gap is 1.60 eV.", "In r²SCAN+rVV10 the coupling raises the formation energy by 0.009 eV per atom, to −2.406."]}, "run_times": {"this_calculation": ["r²SCAN+rVV10 single point, 3 runs (22 atoms): from 4 s (3×3×3 k-mesh) to 17 s (3×3×3 k-mesh, spin-polarised) on 4 vCPUs, summing to 27 s.", "r²SCAN+rVV10 relaxation (22 atoms, 3×3×3 k-mesh, 5 steps): 7 s on 4 vCPUs (AMD EPYC).", "r²SCAN+rVV10 single point with band energies (22 atoms, 3×3×3 k-mesh, bands at 21 k-points): 4 s on 16 vCPUs (AMD EPYC).", "r²SCAN+rVV10 single point with band energies, 2 runs (22 atoms, 3×3×3 k-mesh): 6 s (bands at 8 k-points) and 6 s (bands at 6 k-points) on 4 vCPUs (AMD EPYC).", "r²SCAN+rVV10+SOC single point with band energies (22 atoms, 3×3×3 k-mesh, bands at 6 k-points): 37 s on 16 vCPUs (Intel Xeon).", "Together these used 14 vCPU-minutes."]}}